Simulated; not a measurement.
{"formula": "(H3O)SO3Cl", "space_group": "Pnma", "property": "electric field gradients and quadrupole couplings", "method": {"name": "r²SCAN+rVV10", "program": "dft", "known_error": "In our tests on 74 crystals, 83 quadrupole couplings of various elements lay typically 10% from the measured ones, and within 25% four times in five, though small ones can be far off."}, "notes": ["The gradients are for atoms at rest. Vzz is the tensor's principal value of largest size. A coupling is the size of eQVzz/h, for the isotope's tabulated quadrupole moment Q (Stone, IAEA, INDC(NDS)-0833, 2021). A site's number counts its element's sites in the structure's order.", "Our tests had no ²H. Where water or a CH₃, NH₃ or NH₄ group turns, a measured coupling is an average, and can be far smaller.", "The remaining notes are on the crystal's structure and ground state.", "In a crystal of molecules, the gap in r²SCAN+rVV10 was typically 35 to 45% narrower than by G₀W₀ in our tests."], "values": {"sites": {"H1": {"Vzz_1e21_V_per_m2": 2.69, "asymmetry": 0.14, "isotope": "2H", "quadrupole_coupling_size_MHz": 0.186, "highest_NQR_line_MHz": 0.146}, "H2": {"Vzz_1e21_V_per_m2": 2.37, "asymmetry": 0.15, "isotope": "2H", "quadrupole_coupling_size_MHz": 0.164, "highest_NQR_line_MHz": 0.129}, "S": {"Vzz_1e21_V_per_m2": 5.64, "asymmetry": 0.09, "isotope": "33S", "quadrupole_coupling_size_MHz": 9.46, "highest_NQR_line_MHz": 4.74}, "Cl": {"Vzz_1e21_V_per_m2": 33.9, "asymmetry": 0.01, "Vzz_axis": "towards a neighbouring S", "isotope": "35Cl", "quadrupole_coupling_size_MHz": 66.9, "highest_NQR_line_MHz": 33.4}, "O1": {"Vzz_1e21_V_per_m2": -13.7, "asymmetry": 0.06, "isotope": "17O", "quadrupole_coupling_size_MHz": 8.5, "highest_NQR_line_MHz": 2.55}, "O2": {"Vzz_1e21_V_per_m2": 13.4, "asymmetry": 0.29, "isotope": "17O", "quadrupole_coupling_size_MHz": 8.31, "highest_NQR_line_MHz": 2.45}, "O3": {"Vzz_1e21_V_per_m2": 13.3, "asymmetry": 0.25, "isotope": "17O", "quadrupole_coupling_size_MHz": 8.25, "highest_NQR_line_MHz": 2.45}}}, "structure": {"cell": {"a": 8.559, "b": 6.277, "c": 8.076}, "sites": [["H", "4c", 0.2368, 0.25, 0.0332], ["H", "8d", 0.1118, 0.12, 0.1545], ["S", "4c", 0.4777, 0.25, 0.78], ["Cl", "4c", 0.1382, 0.25, 0.5287], ["O", "4c", 0.1808, 0.25, 0.142], ["O", "4c", 0.3283, 0.25, 0.8628], ["O", "8d", -0.0119, 0.5571, 0.1873]], "relaxed_in": "r²SCAN+rVV10", "starting_structure": "a guess, made by putting other elements into another crystal's structure, and relaxing or resizing it with learned potentials"}, "ground_state": {"method": "r²SCAN+rVV10", "program": "dft", "energy_above_hull_meV_per_atom": 0, "magnetic_order": "none"}, "notes_on_the_results": {"notes": ["Among the atoms of Cl, Vzz lies along 2 different directions.", "By Löwdin's projections, Cl's p orbital along the axis of Vzz holds 1.38 electrons, and the two across it 1.95 each on average. These counts move charge from anions to cations, so they compare only between sites with like neighbours, and to about 0.03 electron. In our tests such counts followed large changes of a gradient, but not always those of about 10%."]}, "run_times": {"this_property": ["r²SCAN+rVV10 single point with electric field gradients (36 atoms, 96 k-points): 11 s on 16 vCPUs (Intel Xeon).", "r²SCAN+rVV10 single point (36 atoms, 96 k-points): 52 s on 16 vCPUs (Intel Xeon).", "Together these used 17 vCPU-minutes."]}}